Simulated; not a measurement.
{"formula": "Mg", "space_group": "P6_3/mmc", "property": "relaxed structure and ground state", "method": {"name": "r²SCAN", "program": "dft", "in_general": "The crystal is relaxed with density functional theory in a plane-wave PAW code, using r²SCAN, a meta-GGA functional, with spin. DFT starts from a learned potential's guess (PET-MAD or PET-OMat) where that lies near the starting structure, and from the starting structure too where the guess goes far. A few collinear magnetic orders are tried wherever a moment survives, and the relaxation keeps the starting symmetry unless such an order lowers it. All this is at 0 K, for perfectly ordered crystals, without zero-point energy, spin–orbit coupling, a Hubbard U or long-range dispersion forces."}, "structure": {"cell": {"a": 3.18, "c": 5.156}, "sites": [["Mg", "2c", "1/3", "2/3", 0.25]], "relaxed_in": "r²SCAN", "starting_structure": "a measured one from the Crystallography Open Database", "before_relaxation": {"space_group": "P6_3/mmc", "cell": {"a": 3.209, "c": 5.21}, "sites": [["Mg", "2c", "1/3", "2/3", 0.25]]}}, "values": {"volume_Å3_per_atom": 22.58, "density_g_per_cm3": 1.79, "formation_energy_eV_per_atom": -0.001, "cohesive_energy_eV_per_atom": 1.71, "band_gap_eV": 0.0, "magnetic_order": "none"}, "measured": ["Measured at 298 K: a = 3.209 Å and c = 5.210 Å (Straumanis, Journal of Applied Physics, 1949; COD 9012001). The relaxed volume is 2.8% smaller."], "notes_on_the_results": {"notes": ["Relaxed Mg: space group P6_3/mmc, 2 atoms in the primitive cell, 22.58 Å³ per atom, 1.79 g/cm³", "Neighbours: Mg has 12 Mg (6 at 3.16 and 6 at 3.18 Å) [anticuboctahedron].", "Formation energy: −0.001 eV per atom, from hcp Mg (space group P6_3/mmc).", "Magnetism: no moments survive from a start with parallel spins.", "Band gap (r²SCAN): none, so it is a metal. The density of states at the Fermi level, averaged over about 0.1 eV, is 0.37 per eV per atom."]}, "run_times": {"this_calculation": ["r²SCAN single point (2 atoms, 245 k-points, spin-polarised): 3 s on 4 vCPUs (Intel Xeon).", "r²SCAN relaxation, 2 runs (2 atoms): 9 s (2,560 k-points, 5 steps) and 13 s (5,733 k-points, 4 steps) on 4 vCPUs (Intel Xeon).", "r²SCAN single point with band energies (2 atoms, 1,152 k-points, bands at 356 k-points): 3 s on 4 vCPUs (Intel Xeon).", "Together these used 1.9 vCPU-minutes."]}}